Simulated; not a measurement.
{"formula": "VCrCo2", "space_group": "P4/mmm", "property": "electric field gradients and quadrupole couplings", "method": {"name": "r²SCAN", "program": "dft", "known_error": "In our tests on 74 crystals, none a known magnet or with a U, 83 quadrupole couplings lay typically 10% from the measured ones, but small ones can be far off, and in four salts with nearly degenerate d orbitals Fe's Mössbauer splittings were mostly 1.6 to 3 times too large."}, "notes": ["The gradients are for atoms at rest. Vzz is the tensor's principal value of largest size. A coupling is the size of eQVzz/h, for the isotope's tabulated quadrupole moment Q (Stone, IAEA, INDC(NDS)-0833, 2021).", "The gradients are those of the magnetic state, whose order, uneven filling of the orbitals or slight distortion can give a site a gradient or an asymmetry that the structure's symmetry forbids. Where it makes a site's atoms differ, the largest is given. An NQR line leaves out the hyperfine field of that order, which would split it.", "The remaining notes are on the crystal's structure and ground state.", "r²SCAN puts the magnetic metals Cr, Fe and Co too low in energy beside many of their compounds, so one that has been made can seem unstable, most of all where that element is among its competing phases.", "r²SCAN can give a metal moments that are too large, or that the real one lacks, and can choose the wrong order."], "caution": "Some of these results are doubtful; see the notes after them.", "values": {"sites": {"V": {"Vzz_1e21_V_per_m2": -0.58, "asymmetry": 0.0, "Vzz_axis": "along c", "isotope": "51V", "quadrupole_coupling_size_MHz": 0.73, "highest_NQR_line_MHz": 0.156}, "Cr": {"Vzz_1e21_V_per_m2": 0.94, "asymmetry": 0.0, "isotope": "53Cr", "quadrupole_coupling_size_MHz": 3.42, "highest_NQR_line_MHz": 1.71}, "Co": {"Vzz_1e21_V_per_m2": -1.74, "asymmetry": 0.51, "isotope": "59Co", "quadrupole_coupling_size_MHz": 17.7, "highest_NQR_line_MHz": 3.68}}}, "structure": {"cell": {"a": 4.044, "c": 2.887}, "sites": [["V", "1a", 0, 0, 0], ["Cr", "1c", 0.5, 0.5, 0], ["Co", "2e", 0, 0.5, 0.5]], "relaxed_in": "r²SCAN", "starting_structure": "a calculated one from the Alexandria database"}, "ground_state": {"method": "r²SCAN", "program": "dft", "energy_above_hull_meV_per_atom": 52, "magnetic_order": "ferromagnetic"}, "notes_on_the_results": {"notes": ["By Löwdin's projections, V's d orbitals hold 3.96 electrons, and dxy + dx²−y² − (dxz + dyz)/2 − dz² is −0.08, with z along the axis of Vzz. These counts move charge from anions to cations, so they compare only between sites with like neighbours, and to about 0.03 electron. A positive imbalance makes Vzz more positive, but uneven p orbitals, which aren't counted, often outweigh it.", "At Cr and Co, a coarser mesh of k-points may change the gradient by up to a quarter, or by 0.04 × 10²¹ V/m² where it is small.", "The remaining notes are on the crystal's structure and ground state.", "The crystal's relaxation moved far from the starting structure."]}, "run_times": {"this_property": ["r²SCAN single point with electric field gradients, 2 runs (4 atoms, spin-polarised): 53 s (7,840 k-points) and 89 s (20,800 k-points) on 16 vCPUs (Intel Xeon).", "r²SCAN single point (4 atoms, 4,320 k-points, spin-polarised): 2.3 min on 4 vCPUs (Intel Xeon).", "Together these used 47 vCPU-minutes."]}}